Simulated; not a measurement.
{"material": "amorphous Ge₃₈Se₅₄S₈", "family": "infrared chalcogenide glasses", "design": {"base": "Se", "second": "S", "second_percent": 8, "third": "Ge", "third_percent": 38, "fourth": null, "fourth_percent": 0}, "nominal_atomic_percent": {"Ge": 38.0, "S": 8.0, "Se": 54.0}, "method": "One cell of this glass, which learned potentials quenched from the melt and DFT then relaxed. One cell's values scatter about the glass's. The melts were cooled under a load, which was chosen to bring six trial glasses near their measured densities. So fast a quench leaves more disorder than a real glass has, and the composition may really crystallise or unmix. VASP then calculated the cells in r²SCAN+rVV10 at one k-point, without spin. A cell counts as relaxed if no force is over 0.15 eV/Å. A learned potential proposes how the ions follow a strain or a field, and directions in which it slides are pinned. That can leave one cell's modulus a fifth too high. The moduli are Voigt's averages, an upper bound. Neighbours are counted within 0.4 Å of the sum of their covalent radii but not across four-membered rings, and their means are over the atoms. The mean bond length averages each kind of bond's median. The formation energy is from the elements' crystals and molecules, whose runs had their own cutoff and k-meshes, with no correction. The electrons' responses are plain r²SCAN's. The spectrum is of independent electrons on a finer mesh, with the empty bands raised by HSE06's shift. Tauc's line is fitted where α is 100,000 to 400,000 per cm. The index is at 1550 nm, from that spectrum alone. The index leaves out the defects' absorption, below the Tauc gap or under 0.25 eV in r²SCAN. A nearly gapless cell's index can be a fifth from the others'.", "check_against_measurements": {"summary": "Against measurements on chalcogenide films and glasses, this method's mean error, and its root-mean-square error in a change, were: density 3% low and 4% (32 cases, and 1 with no value); Young's modulus 14% low and 20% (32 cases); index 7% high and 11% (18 cases); dielectric constant κ 4% high and 24% (8 cases, and 2 with no value); Tauc gap 22% low and 29% (27 cases). Over amorphous materials of all sorts, they were 1% high and 2% for 50 bond lengths, and 1% high and 13% for 53 coordination numbers. Between like materials the Tauc gap did no better than predicting no change. There were too few cases to judge dielectric constant κ. No formation energy or thermal conductivity was compared.", "properties": {"density": {"bar": "met", "least_change_taken_as_resolved": "10%"}, "Young's modulus": {"bar": "missed, with an error in a change of 20%, against a bar of 13% and 44% for predicting no change", "least_change_taken_as_resolved": "22%"}, "refractive index": {"bar": "missed, with an error in a change of 11%, against a bar of 3.5% and 22% for predicting no change", "least_change_taken_as_resolved": "13%"}, "mean bond length": {"bar": "missed, with an error in a change of 2.7% among films, against a bar of 2% and 22% for predicting no change", "least_change_taken_as_resolved": "4%"}, "mean coordination number": {"bar": "missed, with an error in a change of 13% (15% among films), against a bar of 10% and 69% for predicting no change", "least_change_taken_as_resolved": "17%"}}, "failed": {"Tauc gap, between like materials": "an error in a change of 29%, against a bar of 9% and 24% for predicting no change"}}, "atoms_in_the_cell": {"Ge": 38, "S": 8, "Se": 54}, "density_g_per_cm3": 4.322, "youngs_modulus_gpa": 25.792, "mean_coordination": 2.72, "mean_bond_length_angstrom": 2.382, "formation_energy_ev_per_atom": -0.204, "static_dielectric_constant": 11.308, "refractive_index": 2.69, "tauc_gap_ev": 1.421, "bulk_modulus_gpa": 17.15, "shear_modulus_gpa": 10.322, "electronic_dielectric_constant": 6.984, "hse06_gap_between_levels_at_gamma_ev": 1.603, "failures": [], "structure_from_the_learned_potential": {"cubic_cell_side_angstrom": 14.035, "positions_angstrom": {"Ge": [[9.11, 13.276, 8.424], [12.098, 0.539, 9.171], [7.304, 11.165, 0.398], [4.886, 8.294, 7.41], [2.442, 1.117, 12.129], [13.45, 6.934, 8.199], [0.899, 1.606, 4.574], [7.845, 10.467, 6.864], [2.762, 11.603, 11.521], [9.613, 13.076, 12.854], [1.026, 12.384, 6.098], [5.11, 3.31, 11.063], [0.331, 12.932, 13.657], [7.38, 2.103, 2.261], [10.152, 8.024, 8.564], [2.085, 2.838, 1.849], [5.923, 5.596, 8.384], [6.116, 0.655, 13.333], [12.893, 4.097, 2.663], [11.536, 6.013, 11.133], [8.318, 13.875, 4.994], [12.065, 10.692, 6.853], [4.673, 0.002, 6.562], [1.849, 8.672, 5.957], [2.187, 9.456, 2.664], [13.85, 11.772, 2.509], [12.274, 2.101, 5.768], [10.826, 10.493, 0.613], [6.001, 8.683, 1.45], [4.207, 0.18, 9.121], [4.165, 2.572, 4.035], [1.079, 6.121, 10.665], [13.748, 6.48, 13.956], [10.388, 6.029, 1.091], [9.315, 3.301, 3.323], [3.033, 7.924, 13.062], [8.446, 5.069, 10.627], [8.252, 6.375, 3.266]], "S": [[0.41, 1.063, 13.068], [5.453, 10.856, 1.637], [11.333, 6.169, 8.072], [1.649, 12.347, 1.341], [2.948, 0.894, 3.113], [2.732, 8.511, 7.977], [8.064, 11.353, 8.893], [0.888, 8.366, 13.556]], "Se": [[5.238, 6.251, 6.224], [12.156, 4.414, 4.859], [7.65, 0.637, 7.135], [10.494, 7.222, 3.11], [8.864, 11.525, 4.993], [0.328, 5.926, 2.123], [2.81, 7.551, 4.175], [5.384, 3.49, 2.222], [6.663, 8.077, 3.648], [11.408, 3.911, 0.833], [9.092, 12.165, 1.518], [2.086, 0.369, 6.689], [6.098, 1.179, 10.663], [9.747, 0.391, 10.347], [10.482, 10.841, 12.282], [5.536, 10.313, 6.34], [11.557, 2.672, 7.948], [9.162, 7.425, 10.716], [5.969, 7.752, 9.428], [0.77, 5.027, 8.591], [8.768, 8.265, 6.667], [13.973, 4.766, 12.327], [7.999, 4.439, 8.413], [2.224, 3.97, 4.178], [8.177, 1.762, 0.044], [3.556, 13.257, 13.013], [0.131, 11.409, 7.988], [4.168, 4.101, 9.055], [7.12, 12.446, 12.437], [2.506, 10.831, 5.029], [13.908, 8.129, 10.209], [4.225, 7.139, 0.954], [8.065, 5.562, 1.002], [13.591, 8.022, 6.094], [6.526, 4.952, 12.049], [7.736, 8.891, 13.88], [11.148, 13.167, 7.239], [10.211, 1.192, 4.287], [13.42, 13.072, 4.468], [3.598, 3.043, 12.9], [3.313, 6.345, 11.327], [10.219, 3.949, 11.603], [4.158, 9.819, 12.253], [8.06, 4.713, 4.91], [11.426, 9.874, 9.126], [13.771, 1.95, 2.234], [0.384, 11.516, 11.744], [5.079, 2.427, 6.153], [11.541, 7.413, 13.516], [12.31, 12.752, 0.904], [13.696, 9.483, 2.872], [2.115, 1.175, 9.824], [3.859, 11.862, 9.447], [6.6, 0.075, 3.362]]}}, "structure_relaxed_by_dft": {"cubic_cell_side_angstrom": 14.09, "positions_angstrom": {"Ge": [[9.092, 13.277, 8.412], [12.008, 0.596, 9.267], [7.408, 11.173, 0.46], [4.884, 8.269, 7.396], [2.521, 1.146, 12.212], [13.494, 7.043, 8.203], [1.02, 1.869, 4.634], [7.843, 10.438, 6.843], [2.816, 11.696, 11.593], [9.677, 13.079, 12.914], [0.991, 12.508, 6.118], [5.14, 3.301, 11.138], [0.392, 13.031, 13.753], [7.475, 2.039, 2.268], [10.171, 8.05, 8.54], [2.105, 2.849, 1.811], [5.906, 5.547, 8.409], [6.213, 0.605, 13.452], [12.907, 4.141, 2.709], [11.555, 6.06, 11.143], [8.269, 13.869, 4.959], [12.058, 10.759, 6.823], [4.707, 14.089, 6.59], [1.86, 8.814, 5.967], [2.198, 9.589, 2.677], [13.915, 11.917, 2.555], [12.261, 2.002, 5.847], [10.947, 10.511, 0.636], [6.063, 8.656, 1.476], [4.25, 0.181, 9.18], [4.247, 2.618, 4.015], [1.067, 6.225, 10.694], [13.769, 6.534, 13.996], [10.416, 6.022, 1.054], [9.452, 3.203, 3.288], [3.009, 8.002, 13.134], [8.48, 5.033, 10.609], [8.254, 6.263, 3.27]], "S": [[0.512, 1.125, 13.217], [5.599, 10.845, 1.757], [11.391, 6.236, 8.016], [1.697, 12.453, 1.392], [2.903, 0.963, 3.212], [2.738, 8.585, 7.988], [8.067, 11.331, 8.877], [0.854, 8.436, 13.627]], "Se": [[5.155, 6.178, 6.256], [12.281, 4.382, 4.958], [7.654, 0.611, 7.128], [10.509, 7.148, 3.112], [8.873, 11.53, 5.007], [0.227, 6.021, 2.143], [2.834, 7.694, 4.172], [5.467, 3.412, 2.154], [6.602, 7.902, 3.668], [11.53, 3.952, 0.777], [9.213, 12.208, 1.533], [2.113, 0.377, 6.771], [6.122, 1.148, 10.773], [9.627, 0.337, 10.376], [10.452, 10.778, 12.378], [5.531, 10.299, 6.333], [11.432, 2.676, 7.99], [9.181, 7.396, 10.707], [5.994, 7.729, 9.409], [0.761, 5.131, 8.606], [8.778, 8.244, 6.642], [14.034, 4.836, 12.351], [7.995, 4.378, 8.408], [2.379, 4.132, 4.037], [8.263, 1.749, 0.013], [3.647, 13.337, 13.097], [0.086, 11.466, 7.976], [4.165, 4.063, 9.127], [7.17, 12.444, 12.526], [2.52, 10.982, 5.062], [13.915, 8.225, 10.243], [4.244, 7.158, 0.929], [8.105, 5.531, 0.97], [13.658, 8.138, 6.096], [6.564, 4.977, 12.041], [7.84, 8.892, 14.002], [11.171, 13.206, 7.293], [10.184, 1.035, 4.216], [13.472, 13.265, 4.482], [3.617, 3.11, 12.973], [3.301, 6.478, 11.342], [10.283, 3.97, 11.624], [4.162, 9.947, 12.503], [8.107, 4.585, 4.894], [11.433, 9.912, 9.117], [13.826, 1.996, 2.323], [0.432, 11.626, 11.827], [5.082, 2.436, 6.178], [11.54, 7.447, 13.522], [12.401, 12.858, 0.886], [13.755, 9.629, 2.958], [2.13, 1.13, 9.911], [3.92, 11.895, 9.516], [6.545, 0.024, 3.338]]}}, "run_times": ["melt and quench on a learned NEP in LAMMPS, and an anneal on PET-MAD-S 1.6, 6 runs (100 atoms): 837 to 1,227 s each on 4 vCPUs (AMD EPYC, Intel Xeon).", "r²SCAN+rVV10 relaxation in VASP, 6 runs (100 atoms): 450 to 1,430 s each on 16 vCPUs (AMD EPYC, Intel Xeon).", "r²SCAN response to a field in VASP, 4 runs (100 atoms): 1,295 to 2,685 s each on 16 vCPUs (AMD EPYC, Intel Xeon).", "r²SCAN+rVV10 force constants in VASP, 4 runs (100 atoms): 472 to 784 s each on 16 vCPUs (AMD EPYC).", "r²SCAN+rVV10 elastic constants in VASP, 6 runs (100 atoms): 725 to 1,179 s each on 16 vCPUs (AMD EPYC, Intel Xeon).", "HSE06 levels in VASP, 4 runs (100 atoms): 153 to 198 s each on 16 vCPUs (AMD EPYC, Intel Xeon).", "r²SCAN optical spectrum in VASP, 4 runs (100 atoms): 460 to 906 s each on 16 vCPUs (AMD EPYC, Intel Xeon)."]}